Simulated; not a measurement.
{"formula": "Fe3InGe2", "space_group": "P6/mmm", "property": "electric field gradients and quadrupole couplings", "method": {"name": "r²SCAN", "program": "dft", "known_error": "In our tests on 74 crystals, none a known magnet or with a U, 83 quadrupole couplings lay typically 10% from the measured ones, but small ones can be far off, and in four salts with nearly degenerate d orbitals Fe's Mössbauer splittings were mostly 1.6 to 3 times too large."}, "notes": ["The gradients are for atoms at rest. Vzz is the tensor's principal value of largest size. A coupling is the size of eQVzz/h, for the isotope's tabulated quadrupole moment Q (Stone, IAEA, INDC(NDS)-0833, 2021).", "Spin–orbit coupling is left out, which can move the gradients at and beside In. In our tests it moved some heavy elements' by next to nothing, and Bi's in Bi₂Se₃ by over half.", "The gradients are those of the magnetic state, whose order, uneven filling of the orbitals or slight distortion can give a site a gradient or an asymmetry that the structure's symmetry forbids. Where it makes a site's atoms differ, the largest is given. An NQR line leaves out the hyperfine field of that order, which would split it.", "The remaining notes are on the crystal's structure and ground state.", "r²SCAN puts the magnetic metals Cr, Fe and Co too low in energy beside many of their compounds, so one that has been made can seem unstable, most of all where that element is among its competing phases.", "r²SCAN can give a metal moments that are too large, or that the real one lacks, and can choose the wrong order."], "caution": "Some of these results are doubtful; see the notes after them.", "values": {"sites": {"Fe": {"Vzz_1e21_V_per_m2": -1.99, "asymmetry": 0.16}, "In": {"Vzz_1e21_V_per_m2": 38.2, "asymmetry": 0.0, "Vzz_axis": "along c", "isotope": "115In", "quadrupole_coupling_size_MHz": 712, "highest_NQR_line_MHz": 119}, "Ge": {"Vzz_1e21_V_per_m2": -15.4, "asymmetry": 0.0, "isotope": "73Ge", "quadrupole_coupling_size_MHz": 72.8, "highest_NQR_line_MHz": 12.1}}}, "structure": {"cell": {"a": 5.205, "c": 3.978}, "sites": [["Fe", "3f", 0.5, 0, 0], ["In", "1a", 0, 0, 0], ["Ge", "2d", "1/3", "2/3", 0.5]], "relaxed_in": "r²SCAN", "starting_structure": "a calculated one, made by putting other elements into a structure from the Materials Project or the Crystallography Open Database and relaxing it with the learned potential PET-OMat"}, "ground_state": {"method": "r²SCAN", "program": "dft", "energy_above_hull_meV_per_atom": 58, "magnetic_order": "antiferromagnetic"}, "notes_on_the_results": {"notes": ["By Löwdin's projections, In's p orbital along the axis of Vzz holds 0.41 electrons, and the two across it 0.88 each on average. These counts move charge from anions to cations, so they compare only between sites with like neighbours, and to about 0.03 electron. In our tests such counts followed large changes of a gradient, but not always those of about 10%.", "At Fe and Ge, a coarser mesh of k-points may change the gradient by up to a quarter, or by 0.04 × 10²¹ V/m² where it is small."]}, "run_times": {"this_property": ["r²SCAN single point with electric field gradients, 2 runs (12 atoms, spin-polarised): 15 s (700 k-points) and 21 s (1,152 k-points) on 16 vCPUs (AMD EPYC).", "r²SCAN single point (12 atoms, 700 k-points, spin-polarised): 21 s on 16 vCPUs (AMD EPYC).", "Together these used 15 vCPU-minutes."]}}